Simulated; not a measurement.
{"film": "CuAl2", "face": "θ-CuAl₂(101)", "precursor": "Cu(dmap)2", "co_reactants": ["Al(N(CH3)2)3", "H2"], "abbreviations": {"Hdmap": "1-dimethylamino-2-propanol, C5H13NO", "dmap": "1-dimethylamino-2-propoxide, C5H12NO"}, "about": "A calculated cycle of thermal atomic layer deposition (ALD), in growth on one face of the film itself, so it says nothing of nucleation on another material. Its values are calculated, and use a measurement only where they say so. The precursor and the process may never have been tried, and volatility wasn't calculated. * marks an adsorbed species, (g) a gas and (s) a solid. Formulas show which atoms are joined, and no multiple bonds.", "caveat": "In rev-vdW-DF2's tests of this slab with Cl, CO and an adatom, a finer k-mesh than the energies' moved an energy of adsorption by up to 0.03 eV (2.5%), a wider cell (where the site was the same) by 0.01 eV (1.1%), and more held layers by 0.11 eV (10.4%), where the percentages are of those energies' mean size. By rev-vdW-DF2's static energies this ending would take up more Al even at the film's Al-poor limit, so a lone fragment here binds to a face that would probably be partly covered. The film is taken to be this form of the crystal, though it may grow in another, or be amorphous.", "series": ["Thermal ALD on θ-CuAl₂(101) with Al(N(CH3)2)3 and then H2, in which the metal's precursor changes", "Thermal ALD on θ-CuAl₂(101) from Cu(dmap)2, in which the co-reactant changes", "Thermal ALD from Cu(dmap)2 and Al(N(CH3)2)3 and then H2, in which the film or its face changes"], "conditions": "Cu(dmap)2 at 10 Pa for 2 s, then Al(N(CH3)2)3 at 100 Pa for 10 s, then H2 at 100 Pa for 10 s, each followed by 5 s in vacuum. Single Al(N(CH3)2)3 units are in equilibrium with larger molecules, which are taken to land as such units with no barrier.", "method": {"slab": "The slab was cut from the crystal at rev-vdW-DF2's lattice (a = 6.044, c = 4.870 Å), and is 6.3 Å thick, with its lowest 42% of atoms held and Al and Cu outermost. In rev-vdW-DF2 its surface energy is 20% above that of the lowest face that was tried, (001), at chemical potentials midway between those of the film's equilibria with its two neighbouring solids.", "dft": "Plane-wave PAW DFT in our DFT code. Each adsorbed fragment and each step was calculated alone on a slab about 11 to 14 Å wide. Learned potentials proposed poses and paths, and rev-vdW-DF2 gave the structures and the adsorbates' harmonic vibrations. r²SCAN+rVV10, optB88-vdW and RPBE are single points on those. optB88-vdW is close kin to rev-vdW-DF2, so their agreement shows little. RPBE has no dispersion, and can leave a molecule unbound on those structures, which acts as a false barrier to its landing, so its kinetics means little for bulky precursors.", "network": "The steps were listed by rule: the loss of each ligand, the scissions of small fragments, chosen transfers of H and of ligands, and the ways to volatile products. A step outside that list may be faster. A metal complex or silane that any of our cycles doses is taken only in the pose in which it lands, even where a step makes it on the face. Some have a form that is lower by 0.2 to about 2 eV, so such a step can be far too slow. A larger ligand breaks down only by the one or two routes that a rough search with the learned potential PET-MAD found easiest, and takes H in one order. That choice matters: for one Ru precursor, adding other cycles' carbon fragments cut the growth 7 to 600 times, and the precursor's own deposition thousands of times. The co-reactant by itself runs on all this cycle's steps, which depend on the precursor's ligands, so its own deposit, and whether growth counts as self-limited, can differ greatly between cycles on one face.", "rates": "Harmonic transition-state theory, on the adsorbates' own modes less a saddle's lowest, with those under 50 cm⁻¹ raised to that, and ideal gases with their full entropy. There's no tunnelling, and equivalent paths count once. Diffusion and a molecule's landing in its adsorbed state are assumed to have no barrier. An atom joins or leaves a solid, with no barrier, as a bare adatom. On a flat face a lone one usually lies well above the solid, so the last ligand may leave more easily at a real step or island. A metal atom can also do so with one of the face's O, as at a kink, and in a further run with one halogen. Either can give etching, which may or may not be real. Where DFT's layers of a compound film's own elements, or of Al or Zn, gather into islands, atoms also pass straight between those and the solids, which can speed etching as well as growth, though a step's values are a lone adatom's. Other atoms first have to leave theirs.", "simulation": "Our own mean-field rate equations, with 15 sites a nm² and nothing fitted to measurements, ran from the clean face for up to 100 cycles. Residues can go on building up for thousands, so even a growth that isn't marked as still changing may later fall, or stop. By-products never return, one with a metal, Si or B but no C or H leaves no faster than its vapour pressure in that functional allows (where it isn't also a reactant, and the calculated solids and 100 Pa of O2 can make it up; RPBE's is often many powers of ten above the others', and can give false etching), and the face keeps its structure. In a cycle, residues stay on top and block the face, and a solid that their chemical potentials favour is only noted. The precursor was also run by itself, on the steps that all its cycles on this face share, and once more with its metal's carbides, nitrides, oxides and phosphides free to grow and one atomic layer of the film within reach. Any carbon of its own can also become graphite, with no barrier, in a third such run, and in no other. In those three its own O, and its N except on a nitride, are crowded as its other fragments are. No other solid has a surface of its own, so the model can miss the growth of an oxide that ends a real window. The cycles ended sooner only where they repeated exactly, or were very slow to integrate. Any others are marked as still changing if their deposit varied by over 5% plus 0.005 atoms a nm² in the last 30, unless they swing. A swing's mean can depend on the time steps. The metal and each calculated compound of the film's two elements can grow, with no barrier to nucleation or to mixing, though a bare metal atom reaches a compound only through its pure solid, and one atomic layer of the earlier film can react in each cycle, or in the whole of a reactant's run by itself. Many windows rest on that depth. Bare foreign adatoms that are under 1e-20 a site name no solid, unless the face also holds islands of them, or bare carbon chains.", "crowding": "A fragment's binding weakens as in DFT's layers of it, or of one with the same two or more atoms other than H, and steeply beyond the densest, which a small cell can make too sharp for a large ligand. Any other, and NH3, is raised by the layer's spreading pressure times its van der Waals footprint, and if it's volatile by at most its binding. Any attraction in DFT's layers is left out, unless single atoms gather into islands. A gas with a calculated vapour pressure counts as volatile above 1e-4 Pa, a sharp switch that can itself start or stop the growth. Only this cycle's own layers lend their curves, so another cycle on this face may crowd the same fragment differently. A molecule that may lie on top of the layer takes almost no room, so one that evaporates slowly can pile up past a layer. A metal complex's saddle is raised as its reactants are, and any other by the mean of its two sides. There are no hydrogen bonds between unlike species, so NH3 and H2O are hindered too much. In 5678 of our rev-vdW-DF2 calculations of a fragment or a saddle in a layer of another, made after this rule was chosen, the mean rise was 0.52 eV, and 0.80 eV by this rule, whose mean error was 0.50 eV (77% of the rises' mean size). 40% of those layers were of O, CO, Cl or F, and 75% on pure metals. A full layer can jam, since a step's products need their whole size in it, which can give a false lack of growth. Growth can be very sensitive to those sizes: making one residue 7% smaller cut one cycle's a hundredfold, and giving fragments that differ only in H their own sizes, in place of one, moved some onsets by over 200 K, in several functionals alike. The model also assumes that H crowds only H, that bare metal atoms crowd only each other, that a co-reactant's own O, N, halogen, Si, B, Al or Zn species crowd only each other (but for O beside a halide or oxide precursor), and that all the rest crowd each other. In DFT's layers those groups do crowd each other. The assumption stands in for a real layer's defects and for reactions on top of it, so the groups' amounts can add up to more than a real face holds. One further run has a single group. Where a layer was calculated in two cells, and its lone fragment binds more strongly in the wider one than in the narrower, that gain is left out, as is any smaller repulsion."}, "checks_against_measurements": ["This model missed our pass mark against published processes (70% of each outcome right, and temperatures within 50 K, better than guessing their median and 75% in order). So did an earlier version, whose cases guided its changes. It ran at its own doses, on flat faces, and is fitted to no case, but wasn't built blind to any. Growth counted, self-limited or not, at any temperature that the paper tried, unless one foreign solid stayed favoured. The figures are rev-vdW-DF2's. Its new cases are too few for a pass. Of 6 processes that grew the metal, it grew it in 3, but all of those are just old cases with one more dose. In 6 that grew an oxide or a nitride, it grew no metal, but nothing else either. For 7 precursors, its temperatures of decomposition were a mean 219 K from the published ones (42% of the absolute temperature; +162 K with its sign), or 120 K (23%; +40 K) if their carbon can become graphite, against 85 K for guessing their median. Many of the published ones are only upper bounds, and one is disputed. On the old cases, which are no test of the changes, it grew the metal in 19 of the 24 that did (RPBE in 4, and rev-vdW-DF2 in 2 if every adsorbate crowds every other), and wrongly in 3 of the 11 that didn't. It was off by 78 K (16%; +58 K) in 18 lowest reported temperatures of growth, against 47 K for guessing, and by 267 K (50%; +255 K) in 8 of decomposition, or 126 K (24%; +37 K) with graphite, against 86 K. Temperatures outside 50 to 650 °C count as those ends, and without graphite 9 of the 15 precursors didn't decompose below 650 °C. Most of the processes that grew the metal burn the ligands of Ru, Rh or Ir, and none confirms the model's growth from a chloride, or of a silicide or an aluminide.", "The model also missed our pass mark on published processes for Co, Cu, Ni, Pt, W and four nitrides, with no silicide or aluminide among them. They were listed beforehand, but the model was then changed after runs on closely related cycles, and a few weren't calculated. In rev-vdW-DF2 it grew the metal in 13 of 15 that did (7 if every adsorbate crowds every other, and 4 in RPBE), though two of those were only a Cu precursor's own decomposition. The count stayed at 13 until more of nitrogen's steps were added, which made it 14, but that came after these results had been seen, so the gain is no test. It grew the metal in just 2 of 12 more that had been set aside as poorer tests. It grew a conducting nitride in 2 of 10 that did, and only from 450 °C. Of 28 that gave an oxide, another nitride or nothing, it wrongly grew the conductor in 11 (4 with that crowding), and nothing in 14. With O₂ or O₃ as the only co-reactant, all 12 processes of Co, Cu, Ni and W really gave oxides, but it gave the metal in 7. It was off by a mean 122 K (23% of the absolute temperature; +89 K with its sign) in 11 lowest reported temperatures of growth, most of all on the nitrides, against 79 K for guessing their median. In 11 temperatures of decomposition, many only bounds and none on Cu or Ni, it was off by 264 K (51%; +264 K), or 135 K (26%; +84 K) with graphite, against 66 K. Those figures count as 650 °C the 2 that didn't grow below that, and the 7 that didn't decompose (1 with graphite).", "Against the tabulated enthalpies of 26 whole reactions of 12 precursors (halides, carbonyls and RuO₄), for each molecule of precursor, the mean absolute error was 1.57 eV (47% of the mean size) in rev-vdW-DF2, 1.59 (47%) in r²SCAN+rVV10, 1.94 (57%) in optB88-vdW and 1.76 (52%) in RPBE. Every one was too far uphill in every method, so the methods' spread doesn't show this error. VASP repeated three of them in all but RPBE, and was a further 0.05 to 0.36 eV uphill (2% to 13% of the error). In rev-vdW-DF2, 93 differences between them of over 0.3 eV (5.1 on average) were 15% off, and 95% had the right sign. So rev-vdW-DF2 missed our pass mark (0.5 eV and 15%). For 3 that burn two precursors' ligands, the mean absolute error was 5.53 eV (8.9% of the mean size) in rev-vdW-DF2, 4.46 (7.1%) in r²SCAN+rVV10, 5.67 (9.1%) in optB88-vdW and 4.88 (7.8%) in RPBE. So rev-vdW-DF2 missed our pass mark (the same).", "Against 15 barriers of small molecules on Ru, Rh, Ir and NiAl, derived from measurements (three are those of functionals that match molecular beams, one of them RPBE), the mean absolute error was 0.41 eV (46% of the mean size) in rev-vdW-DF2, 0.50 (55%) in r²SCAN+rVV10, 0.35 (39%) in optB88-vdW and 0.16 (18%) in RPBE. On average rev-vdW-DF2 put the 7 from the gas 0.56 eV (77%) too low, the 5 splittings on the surface 0.29 eV (31%) too low and the 3 recombinations 0.28 eV (22%) too high. In rev-vdW-DF2, 29 differences between them of over 0.2 eV (0.87 on average) were 58% off, and 86% had the right sign. So rev-vdW-DF2 missed our pass mark (0.2 eV and 25%, with differences under 50% off and 85% right in sign). RPBE met it. Trends between faces are barely tested. No measured case had a halogen, a precursor or a large ligand, or was on Mo or a silicide.", "Against 9 binding energies of H, O and small molecules on Ru, Rh and Ir, derived from measurements, the mean absolute error was 0.33 eV (29% of the mean size) in rev-vdW-DF2, 0.49 (43%) in r²SCAN+rVV10, 0.33 (29%) in optB88-vdW and 0.29 (25%) in RPBE. In rev-vdW-DF2, all of them were too strong. RPBE's error is mostly that of NH₃ and two alkanes, which it binds too weakly or not at all. In rev-vdW-DF2, 7 differences between them of over 0.2 eV (0.61 on average) were 25% off, and 100% had the right sign. So rev-vdW-DF2 missed our pass mark (0.2 eV and 25%, with differences under 50% off and 85% right in sign). Trends between faces are barely tested. No measured case had a halogen, a precursor or a large ligand, or was on Mo or a compound."], "this_network": {"fragments": 107, "steps": {"with a saddle": 159, "with no saddle on their lowest proposed path": 2, "with an estimated top": 2}, "layers": 20}, "how_steps_are_given": "Each functional's list is the reaction energy and the barrier (electronic, in eV), and log10 of the rate constant per second at 200, 300 and 400 °C. All are for the bare face, and count from reactants that lie apart, so crowding changes them. A rate is the constant times each reactant's coverage, and a landing's is for one site at its dose's pressure. The bonds and the prefactor are rev-vdW-DF2's, and the prefactor goes with the electronic barrier at 300 °C. The lists of fastest steps rank only scissions, chosen transfers and desorption, and not additions or most other reverse steps, which may be faster.", "cycle": {"simulation": "rev-vdW-DF2's at 400 °C", "outcome": "no growth of CuAl2, with solid Al2O3 favoured; the co-reactant by itself, from the clean face, goes on depositing its own metal", "route": "A closed route for one unit of film, which doesn't run at any useful rate. It's pieced together from the commonest steps in any of that simulation's cycles, with a preference for taking up a co-reactant and for ordinary by-products.", "net": {"reaction": "Cu(dmap)2(g) + [Al(N(CH3)2)3]2(g) + 3 H2(g) → CuAl2(s) + Hdmap(g) + CH3N(CH3)CH2C(CH3)O(g) + 6 HN(CH3)2(g)", "electronic energy, and free energy at 200, 300 and 400 °C with each gas at 1 bar, in eV": {"rev-vdW-DF2": [2.2, -0.69, -2.03], "r²SCAN+rVV10": [2.53, -0.36, -1.04, -1.7], "optB88-vdW": [3.08, 0.18, -0.5, -1.15], "RPBE": [-0.46, -3.36, -4.04, -4.7]}, "by_other_methods": {"about": "Enthalpy at 298 K, partly from measurement. The gases and the solid's free atoms are in each method, in Gaussians, with rev-vdW-DF2's vibrations. The atoms condense by their elements' measured enthalpies of sublimation (CRC Handbook, 2000), and a compound forms from its elements in rev-vdW-DF2. It has no spin–orbit coupling, whose lowering of a heavy atom would put deposition further downhill. No rate or simulation uses it. Against the tabulated enthalpies of 12 reductions of gaseous halides and oxides by H₂, the mean absolute error was 0.46 eV (20% of the mean size) in ωB97M-V, 0.55 (23%) in ωB97M(2) and 0.35 (15%) in CCSD(T). So ωB97M-V missed our pass mark (0.5 eV and 15%). On the 26 reactions by which the slabs' methods were checked, the mean absolute error was 0.72 eV (21% of the mean size) in ωB97M-V, 0.85 (25%) in ωB97M(2) and 0.32 (9.4%) in CCSD(T). On the 3 that burn ligands, the mean absolute error was 1.68 eV (2.7% of the mean size) in ωB97M-V, 1.68 (2.7%) in ωB97M(2) and 0.32 (2.1%) in CCSD(T) (on the 1 that gave a value). No scored case had Rh or Ir.", "enthalpy_at_25_°C_eV": {"ωB97M-V": 3.19, "ωB97M(2)": 3.12}}}, "doses": [{"dose": "Cu(dmap)2", "sum": "Cu(dmap)2(g) → Cu(s) + Hdmap(g) + CH3N(CH3)CH2C(CH3)O(g)", "steps": [{"step": "Cu(dmap)2(g) → Cu(dmap)2*", "rev-vdW-DF2": [-4.11, 0.0, 3.7, 3.7, 3.6], "r²SCAN+rVV10": [-4.27, 0.0, 3.7, 3.7, 3.6], "optB88-vdW": [-4.36, 0.0, 3.7, 3.7, 3.6], "RPBE": [-2.34, 0.0, 3.7, 3.7, 3.6]}, {"step": "Cu(dmap)2* → Cu(dmap)* + dmap*, with no saddle by assumption", "note": "Many starts of Cu(dmap)2* fell apart as they relaxed on the learned potential PET-MAD, so the simulation lets it split and rejoin with no saddle, beside any path that has one. DFT didn't test that.", "reaction_energy_eV": {"rev-vdW-DF2": -1.47, "r²SCAN+rVV10": -1.61, "optB88-vdW": -1.38, "RPBE": -1.08}}, {"step": "Cu(dmap)* → Cu* + dmap*", "rev-vdW-DF2": [-0.17, 0.39, 8.9, 9.5, 10.0], "r²SCAN+rVV10": [-0.01, 0.52, 7.4, 8.3, 9.0], "optB88-vdW": [-0.21, 0.35, 9.3, 9.9, 10.3], "RPBE": [-0.08, 0.31, 9.7, 10.2, 10.6], "bonds_at_the_saddle": "Cu–N 2.96 Å", "log10_prefactor": 12.9}, {"step": "dmap* → CH3N(CH3)CH2C(CH3)O* + H*", "rev-vdW-DF2": [0.7, 1.66, -2.6, 0.2, 2.2], "r²SCAN+rVV10": [0.46, 1.66, -2.6, 0.2, 2.2], "optB88-vdW": [0.79, 1.72, -3.2, -0.3, 1.7], "RPBE": [0.86, 1.67, -2.7, 0.1, 2.1], "bonds_at_the_saddle": "C–H 2.13 Å", "log10_prefactor": 14.8}, {"step": "dmap* + H* → Hdmap*", "rev-vdW-DF2": [0.94, 1.28, 0.6, 2.9, 4.5], "r²SCAN+rVV10": [1.03, 1.44, -1.1, 1.5, 3.3], "optB88-vdW": [1.04, -0.4, 2.1, 3.8], "RPBE": [0.78, 1.22, 1.3, 3.5, 5.0], "bonds_at_the_saddle": "O–H 1.38 Å", "log10_prefactor": 14.2}, {"step": "Hdmap* → Hdmap(g)", "rev-vdW-DF2": [1.43, 1.43, 3.9, 6.3, 8.0], "r²SCAN+rVV10": [1.63, 1.63, 1.7, 4.6, 6.5], "optB88-vdW": [1.52, 1.52, 2.9, 5.5, 7.4], "RPBE": [0.16, 0.16, 13.0, 13.1, 13.1], "log10_prefactor": 18.9}, {"step": "CH3N(CH3)CH2C(CH3)O* → CH3N(CH3)CH2C(CH3)O(g)", "rev-vdW-DF2": [2.09, 2.09, -1.0, 2.7, 5.2], "r²SCAN+rVV10": [2.41, 2.41, -4.5, -0.2, 2.8], "optB88-vdW": [2.16, 2.16, -1.9, 2.0, 4.7], "RPBE": [0.48, 0.48, 13.0, 13.1, 13.1], "log10_prefactor": 21.0}, {"step": "Cu* → Cu(s)", "reaction_energy_eV": {"rev-vdW-DF2": 0.0, "r²SCAN+rVV10": 0.02, "optB88-vdW": -0.02, "RPBE": 0.13}}]}, {"dose": "Al(N(CH3)2)3", "sum": "2 CuAl2(s) + [Al(N(CH3)2)3]2(g) → 2 Cu(s) + 6 Al(N(CH3)2)*", "steps": [{"step": "[Al(N(CH3)2)3]2(g) → 2 Al(N(CH3)2)3*", "rev-vdW-DF2": [-2.9, 0.0, 4.7, 4.6, 4.3], "r²SCAN+rVV10": [-3.29, 0.0, 4.7, 4.6, 4.5], "optB88-vdW": [-2.97, 0.0, 4.7, 4.6, 4.5], "RPBE": [-0.58, 0.0, -1.5, -3.8, -5.4]}, {"step": "Al(N(CH3)2)3* → Al(N(CH3)2)2* + N(CH3)2*", "times": "2", "rev-vdW-DF2": [-0.05, 0.47, 8.3, 9.1, 9.7], "r²SCAN+rVV10": [-0.18, 0.5, 8.0, 8.9, 9.5], "optB88-vdW": [0.11, 0.47, 8.2, 9.1, 9.7], "RPBE": [0.03, 0.38, 9.2, 9.9, 10.4], "bonds_at_the_saddle": "Al–N 3.08 Å", "log10_prefactor": 13.3}, {"step": "Al(N(CH3)2)2* → Al(N(CH3)2)* + N(CH3)2*", "times": "2", "rev-vdW-DF2": [-0.12, 0.39, 9.3, 10.0, 10.5], "r²SCAN+rVV10": [-0.28, 0.49, 8.2, 9.1, 9.7], "optB88-vdW": [-0.08, 0.38, 9.4, 10.1, 10.5], "RPBE": [-0.19, 0.21, 11.3, 11.6, 11.9], "bonds_at_the_saddle": "Al–N 2.91 Å", "log10_prefactor": 13.4}, {"step": "1/2 CuAl2(s) → 1/2 Cu(s) + Al*", "times": "4", "reaction_energy_eV": {"rev-vdW-DF2": 0.27, "r²SCAN+rVV10": 0.19, "optB88-vdW": 0.28, "RPBE": 0.27}}, {"step": "Al* + N(CH3)2* → Al(N(CH3)2)*", "times": "4", "rev-vdW-DF2": [0.01, 0.54, 7.5, 8.5, 9.2], "r²SCAN+rVV10": [0.09, 0.79, 4.8, 6.3, 7.3], "optB88-vdW": [0.01, 0.51, 7.8, 8.7, 9.4], "RPBE": [0.0, 0.44, 8.6, 9.4, 10.0], "bonds_at_the_saddle": "Al–N 2.95 Å", "log10_prefactor": 13.3}]}, {"dose": "H2", "sum": "3 Cu(s) + 6 Al(N(CH3)2)* + 3 H2(g) → 3 CuAl2(s) + 6 HN(CH3)2(g)", "steps": [{"step": "H2(g) → H2*", "times": "3", "rev-vdW-DF2": [-0.04, 0.0, 5.8, 5.7, 5.7], "r²SCAN+rVV10": [-0.04, 0.0, 5.8, 5.7, 5.7], "optB88-vdW": [-0.06, 0.0, 5.8, 5.7, 5.7], "RPBE": [0.01, 0.01, 5.8, 5.7, 5.7]}, {"step": "H2* → 2 H*", "times": "3", "rev-vdW-DF2": [-0.45, 0.68, 3.5, 4.6, 5.3], "r²SCAN+rVV10": [-0.78, 0.42, 6.2, 6.8, 7.3], "optB88-vdW": [-0.41, 0.79, 2.3, 3.6, 4.5], "RPBE": [-0.34, 0.83, 2.0, 3.3, 4.3], "bonds_at_the_saddle": "H–H 1.23 Å", "log10_prefactor": 10.6}, {"step": "Al(N(CH3)2)* + H* → Al* + HN(CH3)2*", "times": "6", "note": "Its top is the highest of several saddles.", "rev-vdW-DF2": [0.2, 0.2, 2.7, 4.4], "r²SCAN+rVV10": [0.23, 1.51, -1.3, 1.4, 3.4], "optB88-vdW": [0.23, 1.42, -0.3, 2.3, 4.1], "RPBE": [0.06, 1.18, 2.2, 4.3, 5.8], "bonds_at_the_saddle": "Al–N 1.89 Å, N–H 1.59 Å", "log10_prefactor": 14.7}, {"step": "HN(CH3)2* → HN(CH3)2(g)", "times": "6", "rev-vdW-DF2": [1.13, 1.13, 5.5, 7.3, 8.6], "r²SCAN+rVV10": [1.36, 1.36, 3.1, 5.4, 7.0], "optB88-vdW": [1.16, 1.16, 5.2, 7.1, 8.4], "RPBE": [0.45, 0.45, 12.7, 13.1, 13.1], "log10_prefactor": 17.3}, {"step": "1/2 Cu(s) + Al* → 1/2 CuAl2(s)", "times": "6", "reaction_energy_eV": {"rev-vdW-DF2": -0.27, "r²SCAN+rVV10": -0.19, "optB88-vdW": -0.28, "RPBE": -0.27}}]}]}, "competing_reactions": {"fastest_steps_of_each_reactant_and_ligand": {"Cu(dmap)2*": [{"step": "Cu(dmap)2* → Cu(dmap)* + dmap*, with no saddle by assumption", "values": "as above"}, {"step": "Cu(dmap)2* → Cu(dmap)* + dmap*", "rev-vdW-DF2": [-1.47, 0.22, 9.9, 10.3, 10.6], "r²SCAN+rVV10": [-1.61, 0.17, 10.4, 10.7, 10.9], "optB88-vdW": [-1.38, 0.21, 9.9, 10.3, 10.6], "RPBE": [-1.08, 0.31, 8.9, 9.5, 9.9], "bonds_at_the_saddle": "Cu–N 2.89 Å", "log10_prefactor": 12.2}, {"step": "Cu(dmap)2* + H* → Cu(dmap)* + Hdmap*", "note": "Its top isn't a converged saddle, but is held where a learned potential's was.", "rev-vdW-DF2": [-0.53, 5.1, 6.5, 7.5], "r²SCAN+rVV10": [-0.58, 0.79, 4.7, 6.1, 7.1], "optB88-vdW": [-0.35, 0.79, 4.7, 6.2, 7.2], "RPBE": [-0.3, 0.79, 4.7, 6.1, 7.1], "log10_prefactor": 13.1}, {"step": "Cu(dmap)2* → Cu(dmap)2(g)", "rev-vdW-DF2": [4.11, 4.11, -24.9, -17.5, -12.3], "r²SCAN+rVV10": [4.27, 4.27, -26.6, -18.9, -13.5], "optB88-vdW": [4.36, 4.36, -27.5, -19.6, -14.1], "RPBE": [2.34, 2.34, -6.1, -1.9, 1.0], "log10_prefactor": 18.7}], "Al(N(CH3)2)3*": [{"step": "Al(N(CH3)2)3* → Al(N(CH3)2)2* + N(CH3)2*", "values": "as above"}, {"step": "Al(N(CH3)2)3* → Al(N(CH3)2)3(g)", "rev-vdW-DF2": [2.4, 2.4, -5.8, -1.6, 1.4], "r²SCAN+rVV10": [2.7, 2.7, -9.1, -4.2, -0.9], "optB88-vdW": [2.5, 2.5, -7.0, -2.5, 0.6], "RPBE": [0.72, 0.72, 12.1, 13.1, 13.1], "log10_prefactor": 19.5}], "H2*": [{"step": "H2* → H2(g)", "rev-vdW-DF2": [0.04, 0.04, 11.5, 11.4, 11.4], "r²SCAN+rVV10": [0.04, 0.04, 11.6, 11.5, 11.4], "optB88-vdW": [0.06, 0.06, 11.4, 11.3, 11.3], "RPBE": [-0.01, 0.0, 12.1, 11.9, 11.7], "log10_prefactor": 11.8}, {"step": "H2* → 2 H*", "values": "as above"}], "dmap*": [{"step": "dmap* → CH3CHCH2N(CH3)CH3* + O*", "rev-vdW-DF2": [-0.69, 1.14, 2.2, 4.1, 5.5], "r²SCAN+rVV10": [-0.81, 0.94, 4.3, 5.9, 7.0], "optB88-vdW": [-0.81, 1.12, 2.5, 4.3, 5.7], "RPBE": [-0.42, 1.17, 1.9, 3.9, 5.3], "bonds_at_the_saddle": "C–O 2.32 Å", "log10_prefactor": 14.2}, {"step": "dmap* → CH3N(CH3)CH2C(CH3)O* + H*", "values": "as above"}, {"step": "dmap* → CH3N(CH2)CH2CH(CH3)O* + H*", "rev-vdW-DF2": [0.52, 1.68, -3.5, -0.6, 1.4], "r²SCAN+rVV10": [0.41, 1.48, -1.4, 1.1, 2.9], "optB88-vdW": [0.52, 1.79, -4.6, -1.6, 0.6], "RPBE": [0.57, 1.87, -5.5, -2.3, 0.0], "bonds_at_the_saddle": "C–H 1.64 Å", "log10_prefactor": 14.1}], "N(CH3)2*": [{"step": "N(CH3)2* → CH3NCH2* + H*", "rev-vdW-DF2": [0.49, 1.55, -1.5, 1.1, 3.0], "r²SCAN+rVV10": [0.46, 1.64, -2.4, 0.3, 2.3], "optB88-vdW": [0.47, 1.54, -1.4, 1.2, 3.0], "RPBE": [0.62, 1.59, -1.9, 0.8, 2.7], "bonds_at_the_saddle": "C–H 1.85 Å", "log10_prefactor": 14.7}]}, "the_precursor_alone": {"about": "One dose and purge of the precursor on the clean face at 400 °C, in rev-vdW-DF2's simulation.", "gases_given_off_less_taken_up_per_nm2": {"Cu(dmap)2(g)": -28, "Hdmap(g)": 24, "CH3N(CH3)CH2C(CH3)O(g)": 14, "CH3CHCHN(CH3)CH3(g)": 13, "CH3CHCH2(g)": 2.2, "H2(g)": 1.9, "CH3NCH2(g)": 1.7}, "left_on_each_nm2": {"O*": 15, "Cu*": 6.5, "Al(dmap)*": 2.5}, "one_of_its_routes": "1/5 CuAl2(s) + Cu(dmap)2(g) → 2/5 Cu3Al(s) + Hdmap(g) + CH3N(CH3)CH2C(CH3)O(g)", "steps": [{"step": "Cu(dmap)2(g) → Cu(dmap)2*", "values": "as above"}, {"step": "Cu(dmap)2* → Cu(dmap)* + dmap*, with no saddle by assumption", "values": "as above"}, {"step": "Cu(dmap)* → Cu* + dmap*", "values": "as above"}, {"step": "dmap* → CH3N(CH3)CH2C(CH3)O* + H*", "values": "as above"}, {"step": "dmap* + H* → Hdmap*", "values": "as above"}, {"step": "Hdmap* → Hdmap(g)", "values": "as above"}, {"step": "CH3N(CH3)CH2C(CH3)O* → CH3N(CH3)CH2C(CH3)O(g)", "values": "as above"}, {"step": "Cu* → Cu(s)", "values": "as above"}, {"step": "3/5 CuAl2(s) → 1/5 Cu3Al(s) + Al*", "times": "1/3", "reaction_energy_eV": {"rev-vdW-DF2": 0.17, "r²SCAN+rVV10": 0.07, "optB88-vdW": 0.18, "RPBE": 0.17}}, {"step": "3 Cu(s) + Al* → Cu3Al(s)", "times": "1/3", "reaction_energy_eV": {"rev-vdW-DF2": -0.78, "r²SCAN+rVV10": -0.77, "RPBE": -0.78}}]}, "by_thermodynamics": {"about": "Each reactant's most favourable overall reaction by itself or with the film, whatever its rate, among the calculated solids and this network's gases, by rev-vdW-DF2's free energy at 300 °C.", "Cu(dmap)2": {"reaction": "53/3 CuAl2(s) + Cu(dmap)2(g) → 2/3 Al2O3(s) + 10/3 Al4C3(s) + 56/3 CuAl(s) + 2 AlN(s) + 12 H2(g)", "electronic energy, and free energy at 200, 300 and 400 °C with each gas at 1 bar, in eV": {"rev-vdW-DF2": [-14.65, -22.4, -23.42, -24.47], "r²SCAN+rVV10": [-16.7, -24.45, -25.47, -26.52], "optB88-vdW": [-17.44, -25.18, -26.21, -27.25], "RPBE": [-9.52, -17.27, -18.29, -19.34]}, "agreement": "The functionals agree on the sign at 300 °C, where they differ by up to 7.92 eV, or 34% of its mean size."}, "Al(N(CH3)2)3": {"reaction": "20 CuAl2(s) + [Al(N(CH3)2)3]2(g) → 4 Al4C3(s) + 20 CuAl(s) + 6 AlN(s) + 18 H2(g)", "electronic energy, and free energy at 200, 300 and 400 °C with each gas at 1 bar, in eV": {"rev-vdW-DF2": [-13.67, -25.61, -27.24, -28.9], "r²SCAN+rVV10": [-15.95, -27.9, -29.53, -31.19], "optB88-vdW": [-16.88, -28.82, -30.45, -32.11], "RPBE": [-7.73, -19.67, -21.3, -22.96]}, "agreement": "The functionals agree on the sign at 300 °C, where they differ by up to 9.15 eV, or 34% of its mean size."}, "H2": "none"}, "decomposition_in_the_gas": {"method": "Single points in Gaussian bases in our DFT code, on PBE0-D3(BJ) structures, for the single steps that a search with the learned potential OrbMol-v2 found likeliest. Saddles have transition-state theory's rates, and bonds that break without one a ceiling, from rejoining at every collision. The rates are for 10 Pa of the vapour in 100 Pa of N2, and are forward ones alone, so less is lost where the products rejoin. Surfaces, chains and routes of several steps aren't counted, and can be far faster. Against 5 measured rates of silanes' and aluminium alkyls' eliminations at high pressure, the rates were off by a mean factor of 18.1 in ωB97M-V, 19.8 in PBE0-D3(BJ) and 86.0 in r²SCAN-D4. As free-energy barriers, in ωB97M-V, 8 differences between them of over 0.2 eV (0.68 on average) were 29% off, and 100% had the right sign. So ωB97M-V missed our pass mark (tenfold, with differences under 50% off and 85% right in sign). No transition metal's rate was checked, nor the slowing at low pressure. These rates aren't in the simulation.", "Cu(dmap)2": {"fastest_at_400_°C": "Cu(dmap)2 → CuH(dmap) + CH3N(CH3)CH2C(CH3)O", "log10 of the calculated channels' forward rate per second at 200, 300 and 400 °C": {"ωB97M-V": [-3.4, -0.4, 1.7], "PBE0-D3(BJ)": [-2.5, 0.4, 2.4], "r²SCAN-D4": [-1.3, 1.3, 3.2], "ωB97M(2)": [-3.2, -0.2, 1.9]}}, "Al(N(CH3)2)3": {"fastest_at_400_°C": "Al(N(CH3)2)3 → AlH(N(CH3)2)2 + CH3NCH2", "doubts": ["These are the rates of the route through single Al(N(CH3)2)3 alone, and neither the vapour's rate nor a ceiling on it: at 300 °C it's mostly oligomers, which may decompose far faster by themselves.", "Some of these results are doubtful; see the notes after them."], "log10 of the calculated channels' forward rate per second at 200, 300 and 400 °C": {"ωB97M-V": [-10.5, -5.0, -1.2], "PBE0-D3(BJ)": [-9.6, -4.3, -0.5], "r²SCAN-D4": [-8.3, -3.2, 0.4], "ωB97M(2)": [-10.5, -5.0, -1.2], "CCSD(T)": [-10.8, -5.3, -1.4]}, "notes_on_the_results": {"doubts": ["The splitting of Al2(N(CH3)2)6 isn't counted as decomposition. In ωB97M-V, under 0.1% of the formula units in 10 Pa are single Al(N(CH3)2)3 at 100 °C, and 16.8% at 400 °C. The total lacks their reactions with each other, and the oligomers' own channels."]}}, "H2": {"fastest_at_400_°C": "H2 → 2 H", "log10 of a ceiling on the calculated channels' forward rate per second at 200, 300 and 400 °C": {"ωB97M-V": [-39.8, -31.6, -25.8], "PBE0-D3(BJ)": [-38.0, -30.1, -24.5], "r²SCAN-D4": [-39.4, -31.3, -25.6], "ωB97M(2)": [-39.8, -31.6, -25.8], "CCSD(T)": [-40.2, -31.9, -26.1]}}}}, "simulated_growth": {"about": "Simulated every 25 °C. Growth is the metal's atoms a nm² in the last cycle, and counts from 0.15. It's unlimited, as in chemical vapour deposition, if it's over 30 or if a dose of the precursor by itself still deposits over a quarter as much after 200 to 1,900 s of it, on the shared steps, which lack any traps or routes that this cycle's add. That deposit may then still be changing, by tenfold or more. What one reactant deposits otherwise is named at about that share, and etching is a net loss of the metal. Such rates assume an endless supply of gas. Self-limited growth needn't be saturated, since the cycle may clear the residues that stop a reactant by itself. A window is where growth is self-limited, the metal's share of the deposit is within 9 at.% of the film's, the precursor doesn't go on depositing with its residues, and no foreign solid is named. One is named only if it's favoured at the end of every dose (in unlimited growth, of the precursor's), among the elements and the incomplete set of compounds, nearly all binary, that were calculated. The face also has to hold over one atom a nm² of each of its foreign elements, even if only in whole ligands, so a solid may be favoured within a window too. Of several, the one that gains most for each of its atoms is named, though another may be more stable. Wherever growth passed those tests as self-limited, up to five cycles were also run with the precursor's dose 100 times as long, and likewise with that of any co-reactant with Al or Zn. The precursor's part of a deposit is its metal, and that co-reactant's is all the rest. Unless that part was then under 4.5 atoms a nm², or under 7.5 times the usual growth, whole runs followed with the dose 10 and 100 times as long, and one that swings gives its mean. A rise from one length to the next is steep if each usual dose's length adds over 0.15 atoms a nm², and over a quarter of the usual growth. Growth doesn't count as self-limited where that part passes 45 atoms a nm² (80 for the precursor on a metal, with a co-reactant of Si or B, or with one of Al or Zn where the precursor alone deposits under 0.15) with or after a steep rise, even if it then levels off. Where the hundredfold dose gave under 45, but over 13.5 and over 22.5 times the usual growth, a dose 1,000 times as long was run too, which counts only if its own rise is steep. All those runs start from the clean face, which a longer dose can poison sooner, so a rise can be missed. The amounts are given up to 400 °C, and not for the further runs. All four functionals put every checked deposition from a halide, a carbonyl or RuO4 too far uphill, by about half of its enthalpy's mean size, so a lack of growth, or etching, may be false even where they agree.", "doubt": "As the precursor lands, a ligand already lets go of much of its hold on the metal, so its binding includes that, and its first barriers aren't those of the whole molecule. Whether a search finds such a form is partly chance, and can make similar precursors' binding differ by over 2 eV. The precursor's carbon has no sink in the model's main runs, so any that stays shuts the face, and limits the growth by assumption. A lack of deposition by the precursor alone, or a window's upper end, is therefore no sign that it's stable. In the other limit, if its carbon can also become graphite with no barrier, which may be too easy, the precursor alone still stops up to 650 °C in rev-vdW-DF2. Other residues, or fragments that don't reach bare C, can still shut the face, so that is no sign of stability either. Near or below the simulated amounts of Cu*, dmap* and O*, DFT's layers rebuild the face or react, so their saturation is unsure, and a real face may go on reacting.", "rev-vdW-DF2": {"outcomes": {"50 to 175 °C": "no growth of CuAl2, with solid C favoured", "200 to 275 °C": "no growth of CuAl2, with solid C favoured; the co-reactant by itself, from the clean face, goes on depositing its own metal", "300 °C": "no growth of CuAl2; the co-reactant by itself, from the clean face, goes on depositing its own metal", "325 to 650 °C": "no growth of CuAl2, with solid Al2O3 favoured; the co-reactant by itself, from the clean face, goes on depositing its own metal"}, "°C": [100, 150, 200, 250, 300, 350, 400], "Cu in a cycle": [0.029, 0.11, 0.12, 0.046, 0.036, 0.014, 0.0089], "Al in a cycle": [-0.021, 0, 0, 0, 0, 0, 0], "Cu from the precursor alone, with no sink for its carbon": [0, 0.012, 0.027, 0.027, 0.024, 0.013, 0.027], "Cu from the precursor alone, if its residues can form solids, and its carbon graphite, with no barrier": [0, 0.012, 0.027, 0.028, 0.026, 0.014, 0.0084], "atoms from Al(N(CH3)2)3 alone, in one dose after a long exposure of the clean face": [0, 0, 0.28, 3.8, 34, 400, 3700], "still_changing_in_the_last_cycle": "100, 150 and 200 to 325 °C", "earlier_cycles_that_did_grow_where_the_last_doesn't,_if_ten_or_more": {"150 °C": 40, "175 °C": 21, "200 °C": 73, "225 °C": 52, "250 °C": 27, "275 °C": 20, "300 °C": 19, "325 °C": 26, "350 °C": 15, "375 °C": 12, "400 °C": 10}, "C left in broken ligands by its first dose": [0.4, 1.0, 1.1, 0.012, 0.0088, 0.02, 0.034], "at_400_°C_where_the_cycles_give_no_growth": {"left_on_each_nm2": {"O*": 15, "Cu*": 6.5}, "most_limiting_step": "None was confirmed. Making Cu(dmap)2* → Cu(dmap)* + dmap* ten times faster both ways raises the growth a few cycles later from 0.0086 to 0.043, the most of 12 tried that pile up no residue, but that gain fades. Over the last 20 of 200 more cycles the mean growth is 0.0063 with that haste, and 0.0034 without. No other step was followed so long."}}, "r²SCAN+rVV10": {"outcomes": {"50 °C": "no growth of CuAl2, with solid Al2O3 favoured", "75 °C": "no growth of CuAl2, with solid C favoured", "100 to 150 °C": "self-limited growth, off the film's composition, with solid C favoured", "175 to 200 °C": "no growth of CuAl2, with solid C favoured", "225 to 275 °C": "no growth of CuAl2, with solid C favoured; the co-reactant by itself, from the clean face, goes on depositing its own metal", "300 to 650 °C": "no growth of CuAl2, with solid Al2O3 favoured; the co-reactant by itself, from the clean face, goes on depositing its own metal"}, "°C": [100, 150, 200, 250, 300, 350, 400], "Cu in a cycle": [0.21, 0.32, 0.033, 0, 0, 0, 0.1], "Al in a cycle": [0, 0, 0, -0.0093, -0.0066, -0.008, 0.093], "Cu from the precursor alone, with no sink for its carbon": [0, 0.025, 0, 0, 0, 0, 0], "Cu from the precursor alone, if its residues can form solids, and its carbon graphite, with no barrier": [0, 0.025, 0, 0, 0, 0, 0], "atoms from Al(N(CH3)2)3 alone, in one dose after a long exposure of the clean face": [0, 0, 0.059, 1.9, 24, 270, 2300], "still_changing_in_the_last_cycle": "75 to 200 and 400 to 500 °C", "earlier_cycles_that_did_grow_where_the_last_doesn't,_if_ten_or_more": {"75 °C": 43, "175 °C": 98, "200 °C": 11}, "C left in broken ligands by its first dose": [0.65, 1.4, 2.4, 0.33, 0, 0.0056, 0.0093], "at_75_°C_where_the_cycles_give_no_growth": {"left_on_each_nm2": {"O*": 15, "Cu*": 6.5, "H*": 4.3, "Al(dmap)*": 2.5}, "most_limiting_step": "dmap* + H* → Hdmap*, in the dose and purge of Cu(dmap)2. Its barrier on the bare face is 1.44 eV. Made ten times faster both ways, it raises the growth a few cycles later from 0.049 to 0.26, the most of 6 tried that pile up no residue. Over the last 20 of 200 more cycles the mean growth is 0.08 with that haste, and 0.022 without."}}, "optB88-vdW": {"outcomes": {"50 °C": "no growth of CuAl2, with solid Al2O3 favoured", "75 to 200 °C": "no growth of CuAl2, with solid C favoured", "225 to 250 °C": "growth, off the film's composition, with solid C favoured; the co-reactant by itself, from the clean face, goes on depositing its own metal", "275 to 300 °C": "no growth of CuAl2, with solid C favoured; the co-reactant by itself, from the clean face, goes on depositing its own metal", "325 °C": "no growth of CuAl2, with solid Al2O3 favoured; the co-reactant by itself, from the clean face, goes on depositing its own metal", "350 °C": "no growth of CuAl2; the co-reactant by itself, from the clean face, goes on depositing its own metal", "375 to 650 °C": "no growth of CuAl2, with solid Al2O3 favoured; the co-reactant by itself, from the clean face, goes on depositing its own metal"}, "°C": [100, 150, 200, 250, 300, 350, 400], "Cu in a cycle": [0, 0.019, 0.099, 0.29, 0.037, 0.014, 0.0083], "Al in a cycle": [0, 0, 0, 0, 0, 0, 0], "Cu from the precursor alone, with no sink for its carbon": [0, 0.03, 0.063, 0.026, 0.016, 0.028, 0.016], "Cu from the precursor alone, if its residues can form solids, and its carbon graphite, with no barrier": [0, 0.03, 0.063, 0.027, 0.016, 0.015, 0.0085], "atoms from Al(N(CH3)2)3 alone, in one dose after a long exposure of the clean face": [0, 0, 0.15], "still_changing_in_the_last_cycle": "225 to 325 °C", "earlier_cycles_that_did_grow_where_the_last_doesn't,_if_ten_or_more": {"175 °C": 15, "200 °C": 18, "275 °C": 93, "300 °C": 45, "325 °C": 22, "350 °C": 14}, "C left in broken ligands by its first dose": [0, 4.8, 4.0, 0.026, 0, 0.015, 0.031], "at_200_°C_where_the_cycles_give_no_growth": {"left_on_each_nm2": {"O*": 14, "Cu*": 6.5, "Al(N(CH3)2)3*": 1.7, "H*": 0.05}, "most_limiting_step": "dmap* → CH3N(CH3)CH2C(CH3)O* + H*, in the dose and purge of Cu(dmap)2. Its barrier on the bare face is 1.72 eV. Made ten times faster both ways, it raises the growth a few cycles later from 0.099 to 0.73, the most of 6 tried that pile up no residue. Over the last 20 of 200 more cycles the mean growth is 0.64 with that haste, and 0.086 without."}}, "RPBE": {"outcomes": {"50 to 75 °C": "no growth of CuAl2, with solid Al2O3 favoured", "100 to 150 °C": "no growth of CuAl2, with solid C favoured", "175 °C": "no growth of CuAl2, with solid Al2O3 favoured", "200 to 225 °C": "no growth of CuAl2, with solid C favoured", "250 to 350 °C": "no growth of CuAl2, with solid Al2O3 favoured", "375 to 650 °C": "no growth of CuAl2, with solid Al2O3 favoured; the co-reactant by itself, from the clean face, goes on depositing its own metal"}, "°C": [100, 150, 200, 250, 300, 350, 400], "Cu in a cycle": [0, 0, 0, 0, 0, 0, 0], "Al in a cycle": [0, 0, 0, 0, 0, 0, 0], "Cu from the precursor alone, with no sink for its carbon": [0.029, 0, 0, 0, 0, 0, 0], "Cu from the precursor alone, if its residues can form solids, and its carbon graphite, with no barrier": [0.023, 0, 0, 0, 0, 0, 0], "atoms from Al(N(CH3)2)3 alone, in one dose after a long exposure of the clean face": [0, 0, 0, 0, 0, 0.063, 1.2], "still_changing_in_the_last_cycle": "175, 550 and 600 to 650 °C", "C left in broken ligands by its first dose": [0.006, 0.0095, 0.015, 0, 0, 0, 0], "at_400_°C_where_the_cycles_give_no_growth": {"left_on_each_nm2": {"Cu*": 6.9}, "most_limiting_step": "Cu(dmap)2* → Cu(dmap)* + dmap*, in the dose and purge of Cu(dmap)2. Its barrier on the bare face is 0.31 eV. Made ten times faster both ways, it raises the growth a few cycles later from 0.0011 to 0.0048, the most of 11 tried that pile up no residue. Over the last 20 of 200 more cycles the mean growth is 0.0011 with that haste, and 0.00053 without."}}, "rev-vdW-DF2, if every adsorbate crowds every other": {"50 to 425 °C": "no growth of CuAl2, with solid Al2O3 favoured", "450 to 650 °C": "no growth of CuAl2, with solid Al2O3 favoured; the co-reactant by itself, from the clean face, goes on depositing its own metal"}}, "one_simulated_cycle": {"about": "Cycle 100 of rev-vdW-DF2's simulation at 400 °C, on each nm². Only the largest amounts are given.", "doses": [{"dose": "Cu(dmap)2", "gases_given_off_less_taken_up": {"CH3N(CH3)CH2C(CH3)O(g)": 0.013, "Cu(dmap)2(g)": -0.0089, "Hdmap(g)": 0.0051}, "left_after_its_purge": {"O*": 15, "Cu*": 6.5}, "change_in_solids": {}}, {"dose": "Al(N(CH3)2)3", "gases_given_off_less_taken_up": {"Al(N(CH3)2)3(g)": 1.0, "[Al(N(CH3)2)3]2(g)": -0.51}, "left_after_its_purge": {"O*": 15, "Cu*": 6.5}, "change_in_solids": {}}, {"dose": "H2", "gases_given_off_less_taken_up": {}, "left_after_its_purge": {"O*": 15, "Cu*": 6.5}, "change_in_solids": {}}]}, "simulated_window_up_to_400_°C": {"rev-vdW-DF2": "none", "r²SCAN+rVV10": "none", "optB88-vdW": "none", "RPBE": "none", "agreement": "No functional has one.", "rev-vdW-DF2, if every adsorbate crowds every other": "none", "self-limited growth, without the window's other conditions": {"rev-vdW-DF2": "none", "r²SCAN+rVV10": "100 to 150 °C", "optB88-vdW": "none", "RPBE": "none"}}}